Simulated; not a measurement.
{"formula": "TbNi(SO4)(OH)3", "space_group": "Pnma", "property": "relaxed structure and formation energy", "method": {"name": "r²SCAN+U (U = 2.4 eV on Ni)", "program": "our DFT code", "known_error": "On oxides and halides with a U in our tests, it missed measured formation enthalpies by 0.03 eV per atom and volumes by 1% on average. Its competing phases and elements may have used any of our builds. Put on one zero, their energies agreed within 0.13 meV per atom in nine of ten, but about one magnetic run in fifty ended in another state."}, "notes": ["The hull is built from a list of measured and predicted phases of these elements, in the same method. Most of those were relaxed by a learned potential and then loosely by DFT, which in a few left the potential's cell as it was.", "The energies of the metals with a U, and of O₂, F₂ and Cl₂, each have a shift that is fitted to measured formation enthalpies.", "The formation energy leaves out zero-point energy, which matters with so much hydrogen.", "A label such as H1 counts that element's sites, in the structure's order.", "Tb is calculated as trivalent, with its 4f electrons held in the core, so their moment and levels are left out. Its PAW file is pslibrary's, regenerated with an added f projector that was set by agreement with VASP.", "Holding 4f in the core leaves false steps in formation energy from one lanthanide to the next. In our tests against measurement, and relative to La₂O₃, the sesquioxides in plain r²SCAN are bound too weakly by 0.4 eV for each Pr, 0.25 for Nd and 0.1 for Sm, and too strongly by up to 0.1 for Tb to Er and 0.2 for Tm. Gd's and Lu's, with 4f in the valence, are 0.15 and 0.2 too weak on that scale. The steps are smaller in alloys. The energy above the hull mostly cancels these steps. A frozen 4f shell overstates the lanthanides' contraction. In our r²SCAN tests against measured cells, insulators' volumes were typically 2% too large with Pr or Nd and 1 to 2% too small with Dy to Tm, against 0.5% too large with Y, La or Lu. Tb's filled 4f level can really lie above the anions' bands, and narrow the gap greatly. Tb₂O₃'s measured optical gap is 3.8 eV (quoted by Gillen et al., arXiv:1208.0503), while in our test HSE06 gave 5.1 with Tb's 4f shell frozen.", "In our tests on oxides of divalent Mn or Ni, the gap in r²SCAN with a U was mostly too narrow, by up to 1.8 eV.", "r²SCAN+U can choose the wrong magnetic order, or give one to a crystal that really has none."], "values": {"formation_energy_eV_per_atom": -1.939, "energy_above_hull_meV_per_atom": 0, "band_gap_eV": 4.39, "gap_is_direct": false, "least_direct_gap_eV": 4.4, "density_g_per_cm3": 4.65, "volume_Å3_per_atom": 10.03, "magnetic_order_without_4f_moments": "antiferromagnetic", "kind_of_order_is_decided_in_this_method": true, "net_moment_without_4f_moments_μB_per_formula_unit": 0.0, "dimensions_of_bonding": 3, "is_polar": false, "nearest_neighbours_Å": {"H–O": 0.97, "S–O": 1.47, "Ni–O": 2.02, "Tb–O": 2.29}, "neighbours": {"Tb": "9 O at 2.29 to 2.71 Å", "Ni": "6 O (2 at 2.02, 2 at 2.06 and 2 at 2.08 Å) [NiO₆ octahedron, angles 81 to 99°]", "H1 and H2": "1 O at 0.97 Å, facing 1 O at 1.78 to 1.93 Å (O–H···O 162 to 169°)", "S": "4 O (1 at 1.47, 2 at 1.48 and 1 at 1.49 Å)", "O1": "1 S at 1.49 Å and 2 Tb at 2.48 and 2.63 Å", "O2": "1 H at 0.97 Å, 2 Ni at 2.02 Å (Ni–O–Ni 127°) and 1 Tb at 2.29 Å", "O3": "1 S at 1.47 Å", "O4": "1 H at 0.97 Å, 1 Ni at 2.06 Å and 2 Tb at 2.31 and 2.41 Å", "O5": "1 S at 1.48 Å, 1 Ni at 2.08 Å (S–O–Ni 131°) and 1 Tb at 2.71 Å"}, "shortest_distances_of_other_pairs_Å": {"Tb–Ni": 3.2, "Ni–Ni": 3.61, "Tb–Tb": 3.67}, "lowest_mixture_of_other_formulas": [{"formula": "Tb(SO4)(OH)", "space_group": "P2_1/c", "share_of_atoms": 0.615, "formation_energy_eV_per_atom": -2.394, "structure_is_from": "the Materials Project"}, {"formula": "Ni(OH)2", "space_group": "P-3m1", "share_of_atoms": 0.385, "formation_energy_eV_per_atom": -1.164, "structure_is_from": "the Materials Project"}], "energy_above_that_mixture_meV_per_atom": -17}, "measured": ["Measured at 223 K: a = 7.044 Å, b = 7.242 Å and c = 10.333 Å (Wang et al., Journal of Rare Earths, 2006; COD 1508439). The relaxed volume is 1.1% smaller. In the measured cell, the relaxed fractional coordinates put every atom but H within 0.03 Å of its measured place, and every H within 0.18 Å. A measured place of H is often rough, above all where it was found with X-rays, which hardly see H and put it too near the atom that it is bonded to.", "Measured: volume 10.14 Å³/atom (223 K, diffraction)."], "structure": {"cell": {"a": 6.993, "b": 7.228, "c": 10.315}, "sites": [["Tb", "4c", 0.2403, 0.25, 0.1967], ["Ni", "4a", 0, 0, 0], ["H", "4c", 0.2291, 0.25, 0.925], ["H", "8d", 0.0227, 0.0498, 0.7629], ["S", "4c", 0.1205, 0.25, 0.5541], ["O", "4c", 0.0525, 0.25, 0.4171], ["O", "4c", 0.1264, 0.25, 0.9886], ["O", "4c", 0.4607, 0.25, 0.8535], ["O", "8d", 0.0461, 0.5657, 0.8085], ["O", "8d", 0.237, 0.0815, 0.576]], "relaxed_in": "r²SCAN+U (U = 2.4 eV on Ni)", "before_relaxation": {"source": "a measured one from the Crystallography Open Database", "space_group": "Pnma", "cell": {"a": 7.044, "b": 7.242, "c": 10.333}, "sites": [["Tb", "4c", 0.2415, 0.25, 0.1979], ["Ni", "4a", 0, 0, 0], ["H", "4c", 0.221, 0.25, 0.937], ["H", "8d", 0.04, 0.034, 0.767], ["S", "4c", 0.122, 0.25, 0.5533], ["O", "4c", 0.0555, 0.25, 0.4162], ["O", "4c", 0.1251, 0.25, 0.9887], ["O", "4c", 0.4633, 0.25, 0.8557], ["O", "8d", 0.0447, 0.5659, 0.809], ["O", "8d", 0.2377, 0.083, 0.5752]]}}, "notes_on_the_results": {"notes": ["DFT reaches this structure both by itself and after a learned potential has taken the relaxation's first steps. No distortion of lower symmetry was looked for, except any that an order of spins or orbitals brings, so the crystal may be unstable against one.", "Through its 9 O, Tb shares faces with 2 Tb and 2 Ni, and corners with 2 Ni and 4 S. Through its 6 O, Ni shares faces with 2 Tb, and corners with 2 Tb, 2 Ni (Ni–O–Ni 127°) and 2 S. Through its 4 O, S shares corners with 4 Tb and 2 Ni.", "The formation energy is relative to hcp Tb (taken without spin, though weak 5d moments would lower that metal by about 20 meV per atom in r²SCAN with 4f frozen), Ni's fitted energy, H₂ molecules, orthorhombic S₈ and O₂'s fitted energy.", "Another structure of this formula, a measured one (COD 1508436) in space group P2_12_12_1, lies 8 meV per atom above the crystal.", "The relaxed crystal is itself among the listed phases, and the Materials Project or the COD lists a sample in its space group.", "Occupations of the d shells' natural orbitals, out of 1 for each spin, with U = 2.4 eV on Ni: Ni, majority 1.00 × 4, 0.99 and minority 1.00 × 2, 0.99, 0.16, 0.11.", "The band gap is indirect, from Γ to the zone-boundary point k = (0.5, 0.5, 0). The least direct gap lies at Γ. Here k is in the reciprocal axes of the conventional cell."]}, "run_times": {"relaxation_and_ground_state": ["The learned potential PET-OMat, first guess at the structure, which DFT may not use (52 atoms): 16 s on 4 vCPUs (Intel Xeon).", "Our DFT code, r²SCAN+U single point, 2 runs (52 atoms, 24 k-points, spin-polarised): 62 to 69 s each on 4 vCPUs.", "Our DFT code, r²SCAN+U single point, 2 runs (52 atoms, 90 k-points, spin-polarised): 26 to 48 s each on 16 vCPUs (AMD EPYC).", "Our DFT code, r²SCAN+U relaxation, 2 runs (52 atoms, spin-polarised, 7 steps): 2.5 min (18 k-points) and 3.1 min (24 k-points) on 4 vCPUs (Intel Xeon Platinum 8259CL).", "Our DFT code, r²SCAN+U single point (52 atoms, 24 k-points, light settings): 32 s on 4 vCPUs (AMD EPYC).", "Our DFT code, r²SCAN+U single point, 16 runs (spin-polarised, light settings): from 10 s (52 atoms, 24 k-points) to 36 s (104 atoms, 12 k-points) on 16 vCPUs, summing to 6.7 min.", "Our DFT code, r²SCAN+U single point with band energies (52 atoms, 90 k-points, bands at 55 k-points, spin-polarised): 5 s on one H100 GPU.", "Our DFT code, r²SCAN+U single point with band energies (52 atoms, 90 k-points, bands at 11 k-points, spin-polarised): 45 s on 16 vCPUs (AMD EPYC).", "Together these used 2.9 vCPU-hours and 5 s of an H100."]}}